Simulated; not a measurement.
{"formula": "Cu2HgGeTe2S2", "space_group": "Fmm2", "property": "Seebeck coefficient against doping and temperature", "of": {"carriers": "holes"}, "method": {"name": "Boltzmann equation at a constant relaxation time, on HSE06's bands with spin–orbit coupling", "program": "The DFT code and BoltzTraP2 26.3.1", "known_error": "In our tests on five undoped semimetals at 300 K, it had the wrong sign in two, and missed the measured coefficients by 8 to 79 μV/K, while it gave another, Fe₂VAl, a false gap of about 1 eV. In later tests with the DFT code on ScAs and WSi₂, whose bands overlap by over 1 eV, it had the right signs, and missed their small coefficients by up to 7 μV/K. In our tests on 16 doped crystals with gaps under 1 eV in r²SCAN, it missed 66 measured coefficients by 20 μV/K in the median, and nine in ten by under 70. Our tests had bands that were fitted to HSE06's levels at fewer k-points."}, "notes": ["The undoped values hang on the gap, and the coefficient above all on the assumption that electrons and holes have the same relaxation time. At 300 K they hold only for a perfect crystal, since a real one's defects can outnumber so few carriers.", "Each mass is that of one parabolic band with as many holes and the same conductivity or Seebeck coefficient. Those are of the holes alone, and count the undoped crystal's own among them.", "The values without an axis are for grains of all orientations side by side.", "While one sign of carrier conducts, the coefficient depends on how the relaxation time changes with energy, and not on its length. The second set of values has scattering in proportion to the density of states, which in doped crystals missed measurements by more, nearly always falling short, and sometimes had the wrong sign.", "Doping only moves the Fermi level in the static crystal's bands, which is crude at 10²¹ per cm³. Phonon drag and polarons are left out, and whether the crystal can be so doped or so heated isn't calculated.", "The remaining notes are on the crystal's structure and ground state.", "r²SCAN puts Cu's and Ag's filled d levels too high, so such a compound's gap is typically 0.6 to 1.1 eV too narrow, and can close."], "caution": "Some of these results are doubtful; see the notes after them.", "values": {"net_doping_per_cm3": [1e+18, 1e+19, 1e+20, 1e+21], "seebeck_coefficient_microvolt_per_K": {"300 K": [410, 227, 113, 68], "600 K": [296, 380, 223, 110], "900 K": [-98, 268, 293, 140]}, "seebeck_coefficient_with_scattering_by_density_of_states_microvolt_per_K": {"300 K": [323, 140, 25, 26], "600 K": [-134, 231, 88, 44], "900 K": [-262, -145, 135, 62]}, "seebeck_coefficient_by_axis_microvolt_per_K": {"a": {"300 K": [415, 231, 118, 73], "600 K": [402, 393, 234, 114], "900 K": [29, 353, 302, 140]}, "b": {"300 K": [389, 204, 90, 60], "600 K": [-6, 339, 199, 119], "900 K": [-266, 23, 285, 172]}, "c": {"300 K": [412, 232, 110, 47], "600 K": [274, 366, 202, 87], "900 K": [-145, 217, 266, 123]}}, "conductivity_over_relaxation_time_1e18_per_ohm_m_s": {"300 K": [0.057, 0.54, 4.3, 34], "600 K": [0.064, 0.43, 3.9, 32], "900 K": [0.45, 0.51, 3.5, 30]}, "conductivity_over_relaxation_time_by_axis_1e18_per_ohm_m_s": {"a": {"300 K": [0.1, 1.0, 8.2, 74], "600 K": [0.11, 0.84, 7.8, 70], "900 K": [0.64, 0.94, 7.2, 65]}, "b": {"300 K": [0.028, 0.25, 1.5, 9.2], "600 K": [0.037, 0.16, 1.3, 9.2], "900 K": [0.4, 0.26, 1.2, 9.5]}, "c": {"300 K": [0.039, 0.37, 3.1, 18], "600 K": [0.044, 0.29, 2.6, 16], "900 K": [0.31, 0.32, 2.1, 15]}}, "undoped_seebeck_coefficient_microvolt_per_K": {"300 K": -287, "600 K": -187, "900 K": -144}, "undoped_seebeck_coefficient_with_scattering_by_density_of_states_microvolt_per_K": {"300 K": -582, "600 K": -353, "900 K": -261}, "undoped_seebeck_coefficient_by_axis_microvolt_per_K": {"a": {"300 K": -74, "600 K": -48, "900 K": -30}, "b": {"300 K": -566, "600 K": -365, "900 K": -280}, "c": {"300 K": -280, "600 K": -206, "900 K": -185}}, "undoped_conductivity_over_relaxation_time_1e18_per_ohm_m_s": {"300 K": 0.0004, "600 K": 0.062, "900 K": 0.48}, "undoped_conductivity_over_relaxation_time_by_axis_1e18_per_ohm_m_s": {"a": {"300 K": 0.00052, "600 K": 0.082, "900 K": 0.66}, "b": {"300 K": 0.0004, "600 K": 0.06, "900 K": 0.45}, "c": {"300 K": 0.00027, "600 K": 0.043, "900 K": 0.34}}, "undoped_carriers_of_each_sign_per_cm3": {"300 K": 2100000000000000.0, "600 K": 3.7e+17, "900 K": 3.2e+18}, "fermi_level_below_the_valence_band_top_eV": {"300 K": [-0.05, 0.01, 0.12, 0.29], "600 K": [-0.18, -0.07, 0.07, 0.27], "900 K": [-0.26, -0.18, 0.01, 0.24]}, "conductivity_mass_in_electron_masses": {"300 K": [0.49, 0.52, 0.66, 0.84], "600 K": [0.65, 0.66, 0.72, 0.88], "900 K": [0.77, 0.78, 0.81, 0.95]}, "seebeck_mass_in_electron_masses": {"300 K": [0.52, 0.56, 0.9, 2.3], "600 K": [0.96, 0.99, 1.3, 2.0], "900 K": [1.4, 1.4, 1.5, 1.9]}, "highest_power_factor_over_relaxation_time_1e10_W_per_m_K2_s": {"300 K": 15, "600 K": 39, "900 K": 59}, "doping_at_that_power_factor_per_cm3": {"300 K": 9e+20, "600 K": 9e+20, "900 K": 9e+20}, "seebeck_coefficient_at_that_power_factor_microvolt_per_K": {"300 K": 70, "600 K": 118, "900 K": 148}, "with_a_coefficient_of_at_least_100_microvolt_per_K": {"highest_power_factor_over_relaxation_time_1e10_W_per_m_K2_s": {"300 K": 7.4}, "doping_at_that_power_factor_per_cm3": {"300 K": 2e+20}, "seebeck_coefficient_at_that_power_factor_microvolt_per_K": {"300 K": 100}}, "gap_of_these_bands_eV": 0.4}, "structure": {"cell": {"a": 8.285, "b": 8.332, "c": 11.199}, "sites": [["Cu", "8b", 0.25, 0.25, 0], ["Hg", "4a", 0, 0, 0.2197], ["Ge", "4a", 0, 0, 0.7109], ["Te", "8c", 0, 0.2322, 0.8642], ["S", "8d", 0.2231, 0, 0.5901]], "relaxed_in": "r²SCAN", "starting_structure": "a calculated one from the Open Quantum Materials Database"}, "ground_state": {"method": "r²SCAN", "program": "dft", "energy_above_hull_meV_per_atom": 81, "magnetic_order": "none"}, "notes_on_the_results": {"notes": ["HSE06's levels were calculated at every k-point. A rough fit to them, from r²SCAN's bands, served only to choose the first of those k-points.", "The bands have a gap of 0.40 eV, against an overlap of 0.09 eV in r²SCAN with spin–orbit coupling. HSE06 was made self-consistent on a thin k-mesh, which can widen a narrow gap by about 0.05 eV.", "Within 0.3 eV of their top, the valence bands have maxima at Γ (one valley), at the zone-boundary point k = (1, 0, 0) (one valley, 0.17 eV lower) and at a point near k = (0, 0.06, 0) (one valley, in one spin–orbit branch, 0.24 eV lower). Here k is in the reciprocal axes of the conventional cell. Valleys with a barrier of under 15 meV between them count as one. Where the coupling parts the spins, a valley that is named for a point may lie beside it. Where two bands cross, the interpolation can make the crossing look like a valley.", "The sums count the calculated bands' states within 1.2 eV of the band edges, with BoltzTraP2's limit on the Fermi function's argument (fd._FD_XMAX) set to 60. For the second set, our script finds the mean squared velocity at each energy in bins of 0.005 meV, on up to eight randomly shifted k-meshes.", "BoltzTraP2 interpolated the bands from 255 k-points that symmetry leaves distinct, and misses further points near the edges by about 1 meV. As a check, the sums were repeated with those further points in the interpolation, with other random shifts. That changes the given tables of Seebeck coefficients and conductivities by 2% or less, with a coefficient's size taken as at least 86 μV/K and at most 500.", "If the real crystal has a gap, even HSE06 may leave it too narrow or closed, since the structure was relaxed without one, which can move the bonds that set it.", "The undoped crystal's own electrons and holes change the coefficient by 10 μV/K or more up to 10¹⁸ per cm³ at 600 K and up to 10¹⁹ at 900 K, and the second set's often at heavier doping and lower temperature too. Those values, of which some even have their sign reversed, hang on the gap, and on giving electrons and holes the same relaxation time.", "The highest power factor is sought among the dopings of 10¹⁷ to 10²¹ per cm³ that give the coefficient the carriers' own sign, and leave the Fermi level within 0.5 eV of the gap. At 300 K its coefficient is under 100 μV/K in size, so the carriers' own conduction of heat would leave a poor thermoelectric."]}, "run_times": {"this_property": ["r²SCAN+SOC single point with band energies, 9 runs (8 atoms, 245 k-points): from 18 s (bands at 5 k-points) to 50 s (bands at 122 k-points) on 16 vCPUs (AMD EPYC), summing to 4.7 min.", "Gaussian-process model of a hybrid's correction to the bands, 4 runs: 2 s each on 4 vCPUs (Intel Xeon), summing to 8 s.", "HSE06+SOC single point with band energies, 3 runs (8 atoms, 16 k-points, light settings): from 2.0 min (bands at 16 k-points) to 2.1 min (bands at 20 k-points) on 16 vCPUs (AMD EPYC), summing to 6.1 min.", "HSE06+SOC single point with band energies, 3 runs (8 atoms, 16 k-points, light settings): from 2.3 min (bands at 10 k-points) to 38 min (bands at 147 k-points) on 16 vCPUs (Intel Xeon), summing to 74 min.", "BoltzTraP2, band interpolation and Boltzmann transport, 2 runs (8 atoms, 8 bands): 15 s (255 irreducible k-points) and 25 s (283 irreducible k-points) on 4 vCPUs (Intel Xeon).", "BoltzTraP2, band interpolation and search for valleys (8 atoms, 8 bands, 255 irreducible k-points): 11 s on 4 vCPUs (Intel Xeon).", "Together these used 23 vCPU-hours."]}}